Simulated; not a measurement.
{"formula": "Ti3GeC2", "space_group": "P6_3/mmc", "property": "the optical frequencies, with the atoms that move in each", "method": {"name": "lattice dynamics at Γ, starting from the crystal as relaxed in r²SCAN+D3", "program": "our DFT code", "run_in": "r²SCAN+D3", "as_run": ["Our DFT code calculated the vibrations at Γ by perturbation theory in r²SCAN+D3, for the relaxed crystal."], "in_general": "The harmonic frequencies at the zone centre of the primitive cell are calculated in the ground state's own method and magnetic order, for a metal or an insulator. They leave out the longitudinal shift, anharmonicity and the rest of the zone, so they can't show that a crystal is stable. Against 15 or more crystals' measurements, r²SCAN's and HSE06's highest frequency was typically 2 or 3% off, more if soft. Our DFT code gives the force constants, or VASP the forces on displaced atoms, from which our own scripts take them. The scripts impose the crystal's symmetry and the acoustic sum rule, and find the modes."}, "notes": ["Our DFT code calculated the vibrations at Γ by perturbation theory in r²SCAN+D3, for the relaxed crystal."], "structure": {"cell": {"a": 3.075, "c": 17.709}, "sites": [["Ti", "2a", 0, 0, 0], ["Ti", "4f", "1/3", "2/3", 0.1332], ["Ge", "2b", 0, 0, 0.25], ["C", "4f", "1/3", "2/3", 0.5721]], "relaxed_in": "r²SCAN+D3", "starting_structure": "a calculated one from the Materials Project"}, "values": {"lowest_optical_vibration_at_Γ_in_cm⁻¹": 88, "highest_vibration_at_Γ_without_the_longitudinal_shift_in_cm⁻¹": 687}, "notes_on_the_results": {"notes": ["Optical vibrations at Γ in cm⁻¹, each with the element that has the largest share of its kinetic energy: 88 (×2, 86% Ti), 93 (×2, 88% Ge), 129 (×2, 69% Ge), 136 (87% Ti), 160 (74% Ge), 189 (×2, 93% Ti), 190 (×2, 82% Ti), 249 (66% Ge), 278 (×2, 99% Ti), 280 (×2, 100% Ti), 283 (94% Ti), 308 (71% Ti), 408 (97% Ti), 417 (92% Ti), 572 (84% C), 578 (83% C), 627 (×2, 93% C), 627 (×2, 86% C), 628 (×2, 86% C), 629 (×2, 93% C), 676 (95% C), 687 (94% C).", "Each element's frequency in cm⁻¹, if one of its atoms moved in every primitive cell, all in step, with the other atoms held, as a root mean square over sites and directions: Ti 285, Ge 153 and C 597. That leaves out the forces between an atom and its own copies, the nearest 3.1 Å away, so an atom that moved alone could be far faster. The root mean square of all the frequencies at Γ, with the three acoustic ones as zero, is 404 cm⁻¹."]}, "run_times": {"this_calculation": ["Our DFT code, r²SCAN+D3 DFPT Γ-point phonons with their ground state (12 atoms, 768 k-points): 9.1 min on 16 vCPUs (Intel Xeon)."]}}